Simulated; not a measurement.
{"formula": "KCo2PdBr8", "space_group": "P-1", "property": "band gap", "method": {"name": "HSE06, without phonons or spin–orbit coupling", "program": "dft", "known_error": "In our tests on 44 magnetic insulators of 3d metals, HSE06 missed the measured gap, mostly an edge of absorption, by 0.7 eV on average, and was usually too wide."}, "notes": ["The least direct gap is taken within one spin.", "HSE06's band edges were sought on its k-mesh, at points where the ground state's bands lie at or near their edges, and where its own levels pointed to a narrower gap. So a place that symmetry doesn't fix is usually taken from those bands, and is only rough.", "HSE06 can hold up moments and open a false gap in a compound that is really a metal, as many with one d electron or a mixed valence are.", "Coordinates of k are in the reciprocal axes of the conventional cell.", "The remaining notes are on the crystal's structure and ground state.", "r²SCAN+U+rVV10 can choose the wrong magnetic order, or give one to a crystal that really has none."], "caution": "The crystal's structure or ground state is in some doubt; see the notes after the results.", "values": {"band_gap_eV": 1.03, "gap_type": "indirect", "valence_top_at": "zone-boundary point k = (0, 0, 0.5)", "conduction_bottom_at": "near k = (0.44, 0.32, −0.23)", "least_direct_gap_eV": 1.17, "least_direct_gap_at": "near k = (0.32, 0.18, −0.19)", "sizes_of_the_largest_moments_within_atomic_spheres_μB": {"Co": 2.56, "Pd": 0.48}}, "structure": {"cell": {"a": 6.384, "b": 6.426, "c": 9.936, "alpha": 72.44, "beta": 74.82, "gamma": 62.12}, "sites": [["K", "1a", 0, 0, 0], ["Co", "2i", 0.2455, 0.2285, 0.2698], ["Pd", "1h", 0.5, 0.5, 0.5], ["Br", "2i", 0.1366, 0.7873, 0.6676], ["Br", "2i", 0.2183, 0.5739, 0.3401], ["Br", "2i", 0.3287, 0.3176, 0.0203], ["Br", "2i", 0.4198, 0.151, 0.653]], "relaxed_in": "r²SCAN+U+rVV10 (U = 2.3 eV on Co)", "starting_structure": "a calculated one from the Alexandria database"}, "ground_state": {"method": "r²SCAN+U+rVV10", "program": "dft", "energy_above_hull_meV_per_atom": 99, "band_gap_eV": 0.32, "magnetic_order": "ferrimagnetic", "kind_of_order_is_decided_in_this_method": false}, "notes_on_the_results": {"notes": ["Both edges belong to the minority spin.", "The remaining notes are on the crystal's structure and ground state.", "The crystal's relaxation began in space group R-3 with 12 atoms in the primitive cell, and didn't keep that symmetry.", "The magnetic order is undecided, since the states that were compared may fill their orbitals differently."]}, "run_times": {"this_property": ["HSE06 single point with band energies (12 atoms, 24 k-points, bands at 8 k-points, spin-polarised): 55 s on 16 vCPUs (Intel Xeon)."]}}